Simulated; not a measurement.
{"what": "Modifying a surface, as before an etch: added H, on bare 4H-SiC(11-20)", "coverage": "20 H atoms in the cell, which is 18.6 per nm², or 10 for each (1×1) cell of the unreconstructed face", "series": "The coverage changes, through 2, 4, 8, 12, 16, 20, 24 and 32 in the cell.", "method": "Plane-wave PAW DFT in our DFT code, with a smooth cutoff centred on 570 eV, a Γ-centred 3×3 mesh, a dipole correction, and Gaussian smearing of 0.02 eV, extrapolated to zero. Slabs and gases were relaxed in r²SCAN+rVV10. RPBE, rev-vdW-DF2 and HSE06 are single points on the r²SCAN+rVV10 structures and lattice, and of those only rev-vdW-DF2 has dispersion. The cell keeps the untreated lattice, so a modified layer can be strained. Energies have no zero-point, thermal or spin–orbit terms, and none is a barrier. Each slab's energy had a search for lower electronic states, spin-polarised ones included (a lighter one in HSE06). Each gas is the lowest of a few shapes, in each functional's own lowest spin, which needn't be the measured ground state.", "starting_surface": "C₅₆Si₅₆, over 107.2 Å². The slab was cut from the bulk crystal, with 7 atomic layers and a bare, relaxed back. The lowest 3 are held. The best arrangements from annealing with the learned potential PET-MAD-S were at most 0.01 eV lower in DFT.", "search": "Basin hopping with short anneals, on the learned potentials PET-MAD-XS and PET-MAD-S (1.6), which have no spin, tried 16,156 structures, with the added atoms on the surface, in its bonds and beneath it. From the lowest, 400 more were tried on another learned potential. The lowest structures with other added elements were also tried here, first on a learned potential. The surface's own atoms could move, but none was added or lost. A structure didn't count if a molecule had come off (but for a hydride that hydrogen bonds hold), if two like added atoms had bonded, if one lay among the held atoms, or if it stood over 6 Å above the starting top. DFT calculated 20 of them and relaxed 7, with PET-MAD-S choosing the optimiser's steps. The lowest in this cell needn't be the real surface's form, nor one that it can reach.", "known_errors": "This kind's check against measurements passed for structures, and missed for energies and levels. In r²SCAN+rVV10, 25 bond lengths of adatoms on metals, Si and Ge were off by a mean 1.3% (0.03 Å), and the commonest site was right in all 30 layers, though for I on Ni(100) the lowest structure was a rebuilt one, and not the measured overlayer. It overbound H, O, Cl and I on metals by a mean 12% of the bond to the free atom (0.41 eV in 14 cases, against a mark of 8%), and by 28% in the four with a halogen. On those 14, rev-vdW-DF2 erred by 12% and RPBE by 5%. They take the lowest calculated coverage, which can be below the measured one. In r²SCAN+rVV10, eight changes of a work function, ionisation energy or electron affinity were off by a mean 38% (0.51 eV, against a mark of 25%), and 11 of 12 measured signs were right. The largest error was 87% (2.6 eV), for O on diamond, where the search found a rebuilt layer that the real surface needn't have. No binding energy was checked on a semiconductor. Against nine measured enthalpies of reactions among main-group gases, the bare electronic energies were off by a mean 2% (0.16 eV) in r²SCAN+rVV10, 8% in RPBE, 5% in rev-vdW-DF2 and 2% in HSE06. Against four of tungsten's fluorides, which also lack spin–orbit coupling, r²SCAN+rVV10 overbound by a mean 7% (0.9 eV). Removal energies haven't been checked against measurements, and aren't etch rates. They can jump by several eV between coverages, with how well the hole heals. Of about 1,600 whose remaining atoms another calculation also reached, a fifth were over 10% lower with the rest in its lowest known form. RPBE's removal energies can be far below the others'. In one test each on Si, TiN and HfO₂, relaxing the slabs in RPBE at its own volume raised them by 1, 5 and 19% (up to 0.65 eV), which closed under a fifth of that difference. A second search, twice as hard and from another seed, ended over 0.05 eV a cell above or below the first in 3 of 78 plain overlayers, and in 33 of 76 rebuilt layers. Those 33 differed by a median 3% of the mean reaction energy (0.04 eV), and four by over 10%. On the same structures and one k-point, VASP differed from our DFT code by a mean 0.7% in both 173 reaction energies (0.01 eV) and 100 removal energies (0.03 eV). Lower structures can still have been missed. A rebuilt layer's shift of levels depends on the structure that its search ended in, which all the methods share. In 76 such layers a second search moved it by a mean 22% (0.24 eV) in r²SCAN+rVV10, and by up to 2 eV, with a change of sign. It moved 78 plain overlayers' shifts by a mean 4%, and seven of those by 0.05 to 0.5 eV.", "lowest_structure_in_r²SCAN+rVV10": "Back bonds broken in the cell: 3. Added atoms that lie beneath a neighbour: 0. Atoms other than H, N, O, S and halogens that lie over 1.2 Å from the starting places that they best match: 1 Si (up to 5.2 Å; 1 lifted by over 1.5 Å, and at most 2.5). New bonds among the surface's own atoms: 1 Si–Si.", "reaction_energies_eV (negative is downhill)": [{"reaction": "1/2 H₂(g) → H(surface)", "mean_from_the_starting_surface": {"r²SCAN+rVV10": -1.01, "RPBE": -0.85, "rev-vdW-DF2": -0.94, "HSE06": -1.02}, "methods_on_its_sign": "they agree", "mean_from_16_to_20_in_the_cell": {"r²SCAN+rVV10": 0.14, "RPBE": 0.18, "rev-vdW-DF2": 0.16, "HSE06": 0.13}}, {"reaction": "H(g) → H(surface)", "mean_from_the_starting_surface": {"r²SCAN+rVV10": -3.35, "RPBE": -3.14, "rev-vdW-DF2": -3.37, "HSE06": -3.28}, "methods_on_its_sign": "they agree"}], "taking_off_an_atom": {"about": "The energy to take one atom of the surface into the gas, alone or with ligands from within 5 Å. PET-MAD-S ranked up to 12 unlike atoms that have enough within that reach, mostly with only their own and the nearest others, and DFT relaxed what the easiest of those left behind. That had no further search, so each value is an upper bound on its reaction's energy in this cell. A lone atom was taken from a modified site. Bonds and moves are net changes, since a like atom can drop into the hole. Only these products were tried.", "from_this_surface": [{"leaves_as": "SiH₃(g)", "its_unpaired_electrons_in_r²SCAN+rVV10": 1, "energy_eV": {"r²SCAN+rVV10": 3.0, "RPBE": 2.47, "rev-vdW-DF2": 3.05, "HSE06": 2.86}, "methods_on_the_sign": "they agree", "bonds_cut": {"Si–Si": 1}, "its_ligands": "It had 3 of its 3 ligands already.", "atoms_tried": 8, "largest_move_of_the_rest_Å": 0.11}, {"leaves_as": "SiH₄(g)", "its_unpaired_electrons_in_r²SCAN+rVV10": 0, "energy_eV": {"r²SCAN+rVV10": 3.15, "RPBE": 2.52, "rev-vdW-DF2": 3.12, "HSE06": 3.06}, "methods_on_the_sign": "they agree", "bonds_cut": {"C–H": 1, "Si–Si": 1}, "its_ligands": "It had 3 of its 4 ligands, and took 1 from other atoms.", "atoms_tried": 8, "largest_move_of_the_rest_Å": 0.86}, {"leaves_as": "CH₄(g)", "its_unpaired_electrons_in_r²SCAN+rVV10": 0, "energy_eV": {"r²SCAN+rVV10": 3.68, "RPBE": 2.24, "rev-vdW-DF2": 3.15, "HSE06": 3.32}, "methods_on_the_sign": "they agree", "bonds_cut": {"C–H": 2, "C–Si": 2}, "net_bonds_gained_by_the_rest": {"C–C": 1, "Si–Si": 1}, "its_ligands": "It had 2 of its 4 ligands, and took 2 from other atoms.", "atoms_tried": 9, "largest_move_of_the_rest_Å": 1.54}], "from_the_starting_surface": [{"leaves_as": "Si(g)", "its_unpaired_electrons_in_r²SCAN+rVV10": 2, "energy_eV": {"r²SCAN+rVV10": 7.31, "RPBE": 6.17, "rev-vdW-DF2": 6.78, "HSE06": 7.17}, "methods_on_the_sign": "they agree", "bonds_cut": {"C–Si": 3}, "net_bonds_gained_by_the_rest": {"C–C": 2, "C–Si": -2}, "atoms_tried": 3, "largest_move_of_the_rest_Å": 2.42, "with_the_rest_in_its_lowest_known_form": {"about": "Another calculation reached a lower structure of the remaining atoms, by taking SiS off the surface with added S (1 in the cell). Getting there from this one may take several hops, which weren't calculated.", "energy_eV": {"r²SCAN+rVV10": 7.08, "RPBE": 5.91, "rev-vdW-DF2": 6.54, "HSE06": 6.98}}}]}, "the_modified_layer": {"about": "All in r²SCAN+rVV10, as means over each group. For the surface's own atoms, two numbers are the values before and after the modification. Bonds are judged by distance. A back bond joins two of the starting surface's atoms, other than H and terminal groups, and counts as broken once it's 25% longer or another atom has gone into it. ICOHP (more negative for a stronger covalent bond, and not a bond energy) and the bond order ICOBI come from our DFT code's own, still provisional projection, and compare only between bonds of the same elements. Bader's charges are left out where their basins are in doubt. Löwdin's depend on the projection, and show only trends.", "added_atoms": [{"atoms": "11 H, bonded to 1 C", "height_over_those_Å": 0.78, "Bader_charge_e": 0.02, "Löwdin_charge_e": 0.2, "H–C": {"length_Å": 1.094, "ICOHP_eV": -8.38, "ICOBI": 0.9}}, {"atoms": "9 H, bonded to 1 Si", "height_over_those_Å": 1.01, "Bader_charge_e": -0.7, "Löwdin_charge_e": -0.11, "H–Si": {"length_Å": 1.491, "ICOHP_eV": -6.26, "ICOBI": 0.91}}], "lowest_and_highest_added_atom_over_the_starting_top_Å": [-0.74, 3.0], "mean_distance_to_the_nearest_like_added_atom_Å": {"H": 2.18}, "the_surface's_atoms": [{"atoms": "7 C, bonded to 1 H of the added atoms", "rise_Å": -0.04, "Bader_charge_e": [-2.78, -2.21], "change_of_Löwdin_charge_e": 0.08, "back_bonds_an_atom": {"before": 3.1, "kept": 3.0, "broken": 0.1}, "kept_back_bonds": {"to": "Si", "length_Å": [1.808, 1.866], "ICOHP_eV": [-8.38, -7.27], "ICOBI": [0.998, 0.852]}}, {"atoms": "2 C, bonded to 2 H of the added atoms", "rise_Å": 0.08, "Bader_charge_e": [-2.76, -1.47], "change_of_Löwdin_charge_e": 0.18, "back_bonds_an_atom": {"before": 3.0, "kept": 2.0, "broken": 1.0}, "kept_back_bonds": {"to": "Si", "length_Å": [1.809, 1.871], "ICOHP_eV": [-8.29, -7.33], "ICOBI": [0.97, 0.867]}}, {"atoms": "6 Si, bonded to 1 H of the added atoms", "rise_Å": 0.2, "Bader_charge_e": [2.75, 2.89], "change_of_Löwdin_charge_e": -0.19, "back_bonds_an_atom": {"before": 3.0, "kept": 3.0}, "kept_back_bonds": {"to": "C", "length_Å": [1.794, 1.868], "ICOHP_eV": [-8.52, -7.11], "ICOBI": [1.028, 0.858]}}, {"atoms": "1 lifted Si, bonded to 3 H of the added atoms", "rise_Å": 2.52, "Bader_charge_e": [2.74, 1.93], "change_of_Löwdin_charge_e": -0.82, "back_bonds_an_atom": {"before": 3.0, "kept": 0.0, "broken": 3.0, "new": {"Si": 1.0}}}], "broken_back_bonds_in_the_cell": 3}, "levels_eV": {"about": "The edges are the highest filled and lowest empty levels on the mesh, from the vacuum over the top face. The whole slab's are often states of its untreated back, so the upper half's take only levels with a third or more of their weight above about the starting slab's middle, and can jump by 1 eV or more as a level crosses that share. They are a thin slab's, which may be surface states, and aren't the bulk's ionisation energy or electron affinity.", "edges": {"r²SCAN+rVV10": {"before": {"whole_slab": [-5.64, -4.63], "upper_half": [-5.64, -4.63]}, "after": {"whole_slab": [-4.94, -3.62], "upper_half": [-5.58, -2.2]}}, "HSE06": {"before": {"whole_slab": [-5.95, -4.39], "upper_half": [-5.95, -4.39]}, "after": {"whole_slab": [-5.3, -3.42], "upper_half": [-5.97, -1.98]}}}, "rise_of_the_vacuum_level_over_the_held_atoms'_potential": {"r²SCAN+rVV10": -0.85, "RPBE": -0.77, "rev-vdW-DF2": -0.86, "HSE06": -0.81}}, "other_structures": {"others_that_r²SCAN+rVV10_relaxed_to_within_0.01_to_0.2_eV_a_cell": 2}, "structure": {"about": "Relaxed in r²SCAN+rVV10, in Cartesian Å, and without its 64 deepest atoms.", "cell": [[10.652, 0.0, 0.0], [0.0, 10.068, 0.0], [0.0, 0.0, 29.0]], "added": ["H 4.21 2.60 14.29", "H 1.92 1.95 14.00", "H 2.52 4.27 13.93", "H 7.78 7.93 12.50", "H 0.70 0.46 12.49", "H 9.97 5.53 12.48", "H 2.47 8.02 12.48", "H 6.01 0.45 12.48", "H 4.65 5.46 12.47", "H 0.84 2.96 12.13", "H 10.19 7.84 12.13", "H 4.84 7.84 12.12", "H 2.28 5.32 12.12", "H 3.07 0.21 12.12", "H 7.61 5.26 12.11", "H 8.43 9.81 12.10", "H 5.87 2.80 12.10", "H 8.61 1.41 11.70", "H 9.86 2.75 11.61", "H 8.43 2.83 10.55"], "others": ["Si 2.96 2.90 13.54", "C 8.84 0.41 11.34", "C 0.15 3.20 11.32", "Si 3.58 2.48 11.29", "Si 10.65 10.05 11.26", "Si 0.03 5.05 11.26", "Si 7.10 7.50 11.24", "Si 1.79 7.54 11.24", "Si 5.33 10.04 11.24", "Si 5.34 5.00 11.23", "C 3.57 0.60 11.23", "C 1.78 5.68 11.22", "C 7.09 5.63 11.22", "C 5.36 8.18 11.22", "C 0.04 8.19 11.22", "C 5.33 3.14 11.20", "C 2.67 3.14 9.75", "Si 0.90 2.50 9.74", "C 0.88 0.62 9.73", "Si 7.97 10.04 9.73", "C 9.77 5.64 9.73", "Si 2.68 5.02 9.72", "C 7.99 8.16 9.72", "Si 2.66 10.06 9.72", "Si 9.77 7.54 9.72", "C 2.67 8.18 9.72", "C 4.44 5.65 9.72", "C 6.21 0.61 9.72", "Si 4.44 7.54 9.71", "Si 7.99 5.03 9.70", "Si 6.21 2.50 9.69", "C 7.95 3.17 9.63", "C 8.88 0.61 8.20", "C 0.01 3.13 8.20", "Si 3.55 2.51 8.19", "Si 10.65 10.06 8.19", "C 1.78 5.64 8.19", "Si 0.01 5.02 8.19", "C 3.55 0.62 8.19", "Si 1.78 7.54 8.18", "C 0.00 8.17 8.18", "Si 5.32 10.06 8.18", "Si 7.10 7.54 8.18", "C 5.33 8.17 8.18", "Si 5.33 5.02 8.17", "Si 8.89 2.50 8.17", "C 7.10 5.65 8.17", "C 5.32 3.14 8.17"]}, "run_times": ["r²SCAN+rVV10 relaxation of the starting surface in our DFT code, with other functionals' single points (112 atoms): 855 s on 16 vCPUs (Intel Xeon).", "r²SCAN+rVV10 relaxations of a gas in our DFT code, with other functionals' single points, 6 runs (1 to 5 atoms): 29 to 470 s each on 8 vCPUs (AMD EPYC).", "relaxations with the treatment undone, on the learned potential PET-MAD-S (1.6): 50 s on 16 vCPUs (Intel Xeon).", "r²SCAN+rVV10 relaxations of the surfaces that products leave behind, in our DFT code, with other functionals' single points, 2 runs (111 to 127 atoms): 4,092 to 4,886 s each on 16 vCPUs (Intel Xeon).", "HSE06 single points in our DFT code, from r²SCAN+rVV10's states, 2 runs (112 to 132 atoms): 55 to 109 s each on one H100.", "basin hopping on the learned potentials PET-MAD-XS and PET-MAD-S (1.6), 2 runs (132 atoms): 4,044 to 4,385 s each on 16 vCPUs (AMD EPYC, Intel Xeon).", "random changes to structures, with no calculation, 2 runs: 9 s each on 4 vCPUs (Intel Xeon).", "relaxations with a learned potential, and not DFT, 3 runs (132 atoms): 1 to 23 s each on one shared H100.", "r²SCAN+rVV10 relaxations of a coverage's candidates in our DFT code, with other functionals' single points (132 atoms): 1,763 s on 16 vCPUs (AMD EPYC).", "a look for atoms to remove, on the learned potential PET-MAD-S (1.6): 61 s on 16 vCPUs (Intel Xeon)."]}